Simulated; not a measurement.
{"series": "Exchange of hydroxide, oxide or water for L, with a charge of 0, to give Cr(VI) with 1 × L, at a net charge of −1", "what_changes": "the ligand L", "about": "These values are gathered from the members' own records, and the series may have further members that aren't given here. A pair of members is compared in the methods that have both. The methods disagree on it if two put it in opposite orders, each by more than any stated margin, and it's otherwise too close to tell if one is within that margin. Signs are counted likewise. A percentage is null where the mean size is within the margin. Agreement between methods doesn't show that they're right.", "quantities": [{"quantity": "log₁₀ K of exchange, with 12 outer waters", "methods_and_checks": ["Single points in def2-TZVPD and SMD water, with any CCSD(T) in a local approximation (DLPNO) and near its basis limit, on B3LYP-D4's structures and vibrations of the lowest forms that a learned potential proposed, at 25 °C. Any CCSD(T) has ωB97M-V's outer waters. All methods share their arrangements, which scatter by about 6 kJ/mol a solute, so small differences between members may be chance. We found too few measured constants of this sort to check it. As a rough guide, this is the check of our binding constants. Against 553 binding constants that were measured, or follow from measured constants, ωB97M-V's values with 12 outer waters were 2.5 powers of ten off on average (50% of their mean size), with a mean error of +1.8.", "The local approximation can err more for a metal's oxo ions than for other species. On seven such reactions it was within 0.04 eV of canonical CCSD(T) for four, and off by 1.0, 2.2 and 2.3 powers of ten for the rest, the last being for HMnO₄'s pKa with no outer waters, which it puts at −2.0 against the canonical −4.3 (about 50% off)."], "members": [{"member": "fluoride, as HF", "note": "[CrO₃(OH)]⁻ + HF ⇌ [CrO₃F]⁻ + H₂O. Its record lists a doubt.", "ωB97M-V": 1.0, "PBE0-D3(BJ)": -0.5, "r²SCAN-D4": -1.3, "CCSD(T)": 0.9}, {"member": "peroxide, as H₂O₂", "note": "[CrO₃(OH)]⁻ + H₂O₂ ⇌ [CrO₂(O₂)(OH)]⁻ + H₂O. Its record lists a doubt.", "ωB97M-V": 2.3, "PBE0-D3(BJ)": 1.4, "r²SCAN-D4": 2.4, "CCSD(T)": 3.3}], "agreement": {"margin": 0.5, "all methods": {"on_each_member's_sign": {"agree": 1, "disagree": 1}, "on_each_pair's_order": {"agree": 1, "disagree": 0}}, "PBE0-D3(BJ) against ωB97M-V": {"on_each_member's_sign": {"agree": 1, "disagree": 0, "too_close_to_tell": 1}, "on_each_pair's_order": {"agree": 1, "disagree": 0}, "mean_difference": -1.2, "mean_absolute_difference_as_percent_of_the_mean_size": 72.7, "mean_absolute_difference_in_changes_between_members_as_percent_of_their_mean_size": 46.2}, "r²SCAN-D4 against ωB97M-V": {"on_each_member's_sign": {"agree": 1, "disagree": 1}, "on_each_pair's_order": {"agree": 1, "disagree": 0}, "mean_difference": -1.1, "mean_absolute_difference_as_percent_of_the_mean_size": 72.7, "mean_absolute_difference_in_changes_between_members_as_percent_of_their_mean_size": 184.6}, "CCSD(T) against ωB97M-V": {"on_each_member's_sign": {"agree": 2, "disagree": 0}, "on_each_pair's_order": {"agree": 1, "disagree": 0}, "mean_difference": 0.45, "mean_absolute_difference_as_percent_of_the_mean_size": 33.3, "mean_absolute_difference_in_changes_between_members_as_percent_of_their_mean_size": 84.6}}}, {"quantity": "log₁₀ K of exchange, with no outer waters", "methods_and_checks": ["Single points in def2-TZVPD and SMD water, with any CCSD(T) in a local approximation (DLPNO) and near its basis limit, on B3LYP-D4's structures and vibrations of the lowest forms that a learned potential proposed, at 25 °C. Each species' form was chosen by ωB97M-V, allowing for outer waters, and so needn't be its lowest without them, or in another method. We found too few measured constants of this sort to check it. As a rough guide, this is the check of our binding constants. Against 553 binding constants that were measured, or follow from measured constants, ωB97M-V's values with no outer waters were 9.3 powers of ten off on average (185% of their mean size), with a mean error of +9.3.", "The local approximation can err more for a metal's oxo ions than for other species. On seven such reactions it was within 0.04 eV of canonical CCSD(T) for four, and off by 1.0, 2.2 and 2.3 powers of ten for the rest, the last being for HMnO₄'s pKa with no outer waters, which it puts at −2.0 against the canonical −4.3 (about 50% off)."], "members": [{"member": "fluoride, as HF", "note": "[CrO₃(OH)]⁻ + HF ⇌ [CrO₃F]⁻ + H₂O. Its record lists a doubt.", "ωB97M-V": 5.5, "PBE0-D3(BJ)": 5.1, "r²SCAN-D4": 5.6, "LC-ωPBE-D3(BJ)": 6.0, "CCSD(T)": 5.4}, {"member": "peroxide, as H₂O₂", "note": "[CrO₃(OH)]⁻ + H₂O₂ ⇌ [CrO₂(O₂)(OH)]⁻ + H₂O. Its record lists a doubt.", "ωB97M-V": 1.8, "PBE0-D3(BJ)": 1.7, "r²SCAN-D4": 3.5, "LC-ωPBE-D3(BJ)": 2.0, "CCSD(T)": 2.9}], "agreement": {"margin": 0.5, "all methods": {"on_each_member's_sign": {"agree": 2, "disagree": 0}, "on_each_pair's_order": {"agree": 1, "disagree": 0}}, "PBE0-D3(BJ) against ωB97M-V": {"on_each_member's_sign": {"agree": 2, "disagree": 0}, "on_each_pair's_order": {"agree": 1, "disagree": 0}, "mean_difference": -0.25, "mean_absolute_difference_as_percent_of_the_mean_size": 6.8, "mean_absolute_difference_in_changes_between_members_as_percent_of_their_mean_size": 8.1}, "r²SCAN-D4 against ωB97M-V": {"on_each_member's_sign": {"agree": 2, "disagree": 0}, "on_each_pair's_order": {"agree": 1, "disagree": 0}, "mean_difference": 0.9, "mean_absolute_difference_as_percent_of_the_mean_size": 24.7, "mean_absolute_difference_in_changes_between_members_as_percent_of_their_mean_size": 43.2}, "LC-ωPBE-D3(BJ) against ωB97M-V": {"on_each_member's_sign": {"agree": 2, "disagree": 0}, "on_each_pair's_order": {"agree": 1, "disagree": 0}, "mean_difference": 0.35, "mean_absolute_difference_as_percent_of_the_mean_size": 9.6, "mean_absolute_difference_in_changes_between_members_as_percent_of_their_mean_size": 8.1}, "CCSD(T) against ωB97M-V": {"on_each_member's_sign": {"agree": 2, "disagree": 0}, "on_each_pair's_order": {"agree": 1, "disagree": 0}, "mean_difference": 0.5, "mean_absolute_difference_as_percent_of_the_mean_size": 16.4, "mean_absolute_difference_in_changes_between_members_as_percent_of_their_mean_size": 32.4}}}, {"quantity": "the product's shortest bond from the centre to that ligand, in Å", "methods_and_checks": ["B3LYP-D4 in C-PCM water, with no outer waters. Each species' form was chosen by ωB97M-V, allowing for outer waters, and so needn't be its lowest without them, or in another method."], "members": [{"member": "fluoride, as HF", "note": "In [CrO₃F]⁻.", "B3LYP-D4": 1.778}, {"member": "peroxide, as H₂O₂", "note": "In [CrO₂(O₂)(OH)]⁻.", "B3LYP-D4": 1.824}]}]}